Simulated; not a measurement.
{"formula": "CsIn5Br6", "space_group": "C2/m", "property": "band gap", "method": {"name": "HSE06, without phonons or spin–orbit coupling, but for the values that name the coupling", "program": "dft", "known_error": "In our tests on 31 oxides and halides of Zn, Cd, Ga, In, Ge, Sn or Sb, HSE06's gap was nearly always narrower than the measured one, by 0.55 eV on average."}, "notes": ["Coordinates of k are in the reciprocal axes of the conventional cell."], "structure": {"cell": {"a": 8.312, "b": 12.836, "c": 8.366, "beta": 104.63}, "sites": [["Cs", "2a", 0, 0, 0], ["In", "2d", 0, 0.5, 0.5], ["In", "4g", 0, 0.321, 0], ["In", "4h", 0, 0.15, 0.5], ["Br", "4i", 0.3117, 0, 0.7962], ["Br", "8j", 0.2202, 0.3176, 0.7146]], "relaxed_in": "r²SCAN+rVV10", "starting_structure": "a calculated one from the Alexandria database"}, "values": {"band_gap_eV": 2.11, "gap_type": "indirect", "valence_top_at": "Γ", "conduction_bottom_at": "zone-boundary point k = (0, 1, 0)", "least_direct_gap_eV": 2.25, "least_direct_gap_at": "Γ", "band_gap_with_spin_orbit_eV": 2.09}, "ground_state": {"method": "r²SCAN+rVV10", "program": "dft", "energy_above_hull_meV_per_atom": 75, "band_gap_eV": 1.69, "magnetic_order": "none"}, "notes_on_the_results": {"notes": ["The gap with spin–orbit coupling is HSE06's, less the 0.02 eV that the coupling takes from the gap in r²SCAN on this structure."]}, "run_times": {"this_property": ["HSE06 single point with band energies (12 atoms, 3×3×3 k-mesh, bands at 4 k-points): 29 s on 16 vCPUs (Intel Xeon).", "r²SCAN single point, 2 runs (12 atoms): 11 s (3×3×3 k-mesh) and 26 s (100 k-points) on 4 vCPUs (Intel Xeon).", "r²SCAN single point with band energies (12 atoms, 3×3×3 k-mesh, bands at 45 k-points): 11 s on 16 vCPUs (Intel Xeon).", "r²SCAN single point with band energies (12 atoms, 3×3×3 k-mesh, bands at 10 k-points): 17 s on 4 vCPUs (Intel Xeon).", "r²SCAN+SOC single point with band energies (12 atoms, 3×3×3 k-mesh, with a search for the band edges over many further k-points): 7 s on 16 vCPUs (AMD EPYC).", "Together these used 16 vCPU-minutes.", "Of these, the runs added for a study of the band edges with spin–orbit coupling (methods run: r²SCAN, r²SCAN+SOC) used 8.4 vCPU-minutes.", "A calculation may also rest on runs that weren't added for it."]}}